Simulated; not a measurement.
{"formula": "Ba2ScAlS5", "space_group": "Cmc2_1", "property": "lattice thermal conductivity", "of": {"temperature_K": 600}, "method": {"name": "the phonons' Boltzmann equation with three-phonon, four-phonon and isotope scattering, and wave-like tunnelling between branches, on forces from r²SCAN+rVV10", "program": "The DFT code, phono3py 4.13 and FourPhonon 1.3, with our own scripts for the force constants", "known_error": "In our test of r²SCAN near 300 K on 44 crystals that are bonded in three dimensions, it lay typically 13% above single crystals' measured values and 50% above polycrystals', and one in ten was off by a factor of 2."}, "notes": ["The crystal is taken as perfectly ordered, and any mixing of its elements on one kind of site, as in a solid solution, would usually lower the conductivity, and greatly if their masses differ widely.", "The conductivity is a mean over directions, for the perfect lattice as it is at 0 K, whether or not that survives to this temperature.", "The force constants were fitted to the forces in 78 randomly displaced supercells, with Born charges found by perturbation theory with r²SCAN.", "The strongest bonds set the cubic forces' share, which says little of a loosely held atom.", "The carriers' medians are weighted by the heat that each mode carries, and that of the free path needn't be the product of the other two. These medians follow whichever modes still carry the heat, so more scattering can raise them.", "The carriers' speed along a direction is only its part that way, and the figures that name no direction are of the mean.", "Branches are counted from the lowest at each wavevector.", "The phonons' mesh has 390 wavevectors, and a listed mode's share of the heat is that of all its equivalent wavevectors together. The modes nearest Γ also stand for the longer waves that the mesh misses, so their shares, and those of the lowest frequencies, depend on the mesh.", "Tunnelling between branches is in the conductivity, and is left out of the shares of the heat and of the medians.", "An element's sites are numbered in the order in which the structure lists them.", "Wavevectors q are in the reciprocal axes of the conventional cell. After ≡ comes the shortest equivalent one.", "The remaining notes are on the crystal's structure and ground state.", "The gap in r²SCAN+rVV10 is typically 20 to 30% too narrow, by our tests."], "values": {"conductivity_W_per_m_K": 1.4, "conductivity_by_axis_W_per_m_K": {"a": 2.3, "b": 0.8, "c": 1.0}, "isotopically_pure_conductivity_W_per_m_K": 1.4, "conductivity_in_100_nm_grains_W_per_m_K": 1.1, "conductivity_by_axis_within_one_100_nm_grain_W_per_m_K": {"a": 2.0, "b": 0.59, "c": 0.77}, "frequency_below_which_heat_is_carried_in_100_nm_grains_cm-1": {"50%": 53, "90%": 198}, "percent_of_heat_by_the_lowest_three_branches_in_100_nm_grains": 48, "lattice_thermal_diffusivity_mm2_per_s": 0.85, "isochoric_heat_capacity_MJ_per_m3_K": 1.63, "heat_carriers": {"median_free_path_nm": 13, "median_speed_km_per_s": 2.1, "median_lifetime_ps": 6.0, "percent_of_heat_capacity_that_carries_half_the_heat": 0.82}, "heat_carriers_along_the_best_direction": {"median_speed_km_per_s": 1.6, "median_lifetime_ps": 3.8, "percent_of_heat_capacity_that_carries_half_the_heat": 1.9}, "heat_carriers_along_the_worst_direction": {"median_speed_km_per_s": 2.1, "median_lifetime_ps": 14, "percent_of_heat_capacity_that_carries_half_the_heat": 0.11}, "frequency_below_which_heat_is_carried_cm-1": {"50%": 43, "90%": 166}, "percent_of_heat_by_frequency_cm-1": {"0 to 50": 57, "50 to 100": 21, "100 to 150": 11, "150 to 200": 4, "200 to 250": 2, "250 to 300": 1, "over 300": 5}, "percent_of_heat_by_branch": {"1": 20, "2": 17, "3": 20, "4": 6, "5": 3, "6": 2, "7 to 54": 32}, "modes_that_carry_the_most_heat": [{"branch": 3, "at": "q = (0, 0, 1/5)", "equivalent_wavevectors": 2, "frequency_cm-1": 23, "speed_km_per_s": 4.2, "lifetime_ps": 38, "percent_of_heat": 4.0}, {"branch": 3, "at": "q = (1/13, 0, 0)", "equivalent_wavevectors": 2, "frequency_cm-1": 34, "speed_km_per_s": 4.9, "lifetime_ps": 16, "percent_of_heat": 3.1}, {"branch": 1, "at": "q = (1/13, 0, 1/5)", "equivalent_wavevectors": 4, "frequency_cm-1": 22, "speed_km_per_s": 2.6, "lifetime_ps": 34, "percent_of_heat": 2.9}, {"branch": 3, "at": "q = (0, 1/3, 1/5)", "equivalent_wavevectors": 4, "frequency_cm-1": 35, "speed_km_per_s": 3.7, "lifetime_ps": 15, "percent_of_heat": 2.6}, {"branch": 2, "at": "q = (1/13, 1/3, 1/5)", "equivalent_wavevectors": 8, "frequency_cm-1": 28, "speed_km_per_s": 2.5, "lifetime_ps": 17, "percent_of_heat": 2.4}, {"branch": 1, "at": "q = (1/13, 0, 0)", "equivalent_wavevectors": 2, "frequency_cm-1": 19, "speed_km_per_s": 2.9, "lifetime_ps": 32, "percent_of_heat": 2.3}, {"branch": 3, "at": "q = (0, 1/3, 0)", "equivalent_wavevectors": 2, "frequency_cm-1": 26, "speed_km_per_s": 3.9, "lifetime_ps": 18, "percent_of_heat": 2.2}, {"branch": 2, "at": "q = (0, 1/3, 0)", "equivalent_wavevectors": 2, "frequency_cm-1": 18, "speed_km_per_s": 2.9, "lifetime_ps": 32, "percent_of_heat": 2.1}], "heat_capacity_weighted_anharmonic_linewidth_percent_of_frequency": 3.6, "cubic_forces_at_classical_thermal_displacements_percent_of_harmonic": 26, "four_phonon_percent_of_heat_carrying_phonons_scattering": 12, "tunnelling_percent_of_conductivity": 13}, "structure": {"cell": {"a": 3.941, "b": 17.802, "c": 12.74}, "sites": [["Ba", "4a", 0, 0.119, 0], ["Ba", "4a", 0, 0.1318, 0.3665], ["Sc", "4a", 0, 0.2084, 0.6605], ["Al", "4a", 0, 0.438, 0.2506], ["S", "4a", 0, 0.0507, 0.654], ["S", "4a", 0, 0.2945, 0.0309], ["S", "4a", 0, 0.3148, 0.3021], ["S", "4a", 0, 0.3452, 0.6802], ["S", "4a", 0, 0.4995, 0.4004]], "relaxed_in": "r²SCAN+rVV10", "starting_structure": "a calculated one from the Alexandria database"}, "ground_state": {"method": "r²SCAN+rVV10", "program": "dft", "energy_above_hull_meV_per_atom": 21, "magnetic_order": "none"}, "notes_on_the_results": {"notes": ["The conductivity would be 14% higher without four-phonon scattering, and 2% lower in the relaxation-time approximation.", "Our own correction for the longest sound waves, which phono3py's mesh samples poorly, gives 13% of the conductivity.", "The grains' walls are taken to scatter every phonon. The conductivity in grains includes 0.18 W/(m K) of tunnelling, which was calculated again with the walls' scattering added to the modes' widths. The values by axis within one grain include tunnelling.", "Tunnelling isn't calculated again for the mean values without four-phonon scattering and with one isotope of each element, but is held at 0.18 W/(m K).", "By the fitted force constants, the lowest optical mode at Γ is 48 cm⁻¹, with 57% of its kinetic energy on Ba (37% on Ba1 and 20% on Ba2) and 33% on S (11% on S1); and the lowest mode of the waves that double the cell, at the zone-boundary point q = (1, 0, 0) ≡ (0, 1, 0), is 28 cm⁻¹, moving the atoms mostly along c, with 69% of its kinetic energy on Ba (40% on Ba2 and 29% on Ba1) and 21% on S. Under 40 cm⁻¹ the fit can be off by tens of cm⁻¹, and can hide a weak instability. A mode can be low because its atoms are heavy, so these shares needn't show which atom is held most loosely.", "A separate calculation of its harmonic spectrum, by frozen waves, found no imaginary mode at its own wavevectors."]}, "run_times": {"this_property": ["Drawing of randomly displaced supercells: 2 s on 4 vCPUs (Intel Xeon).", "r²SCAN+rVV10 single point, 82 runs: from 11 s (54 atoms, 2×2×2 k-mesh) to 48 s (90 atoms, 12 k-points) on 16 vCPUs (AMD EPYC), summing to 26 min.", "r²SCAN DFPT permittivity and Born charges with their ground state (18 atoms, 40 k-points, further k-points of its own for the field's response): 29 s on 16 vCPUs (AMD EPYC).", "phono3py and FourPhonon, phonon Boltzmann transport with three-phonon scattering and randomly sampled four-phonon processes, after a fit of force constants to given forces (18 atoms, 390 three-phonon q-points): 3.5 min on 16 vCPUs (Intel Xeon).", "Together these used 8.1 vCPU-hours."]}}